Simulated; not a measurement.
{"formula": "TiH2", "space_group": "Fm-3m", "property": "relaxed structure and formation energy", "method": {"name": "r²SCAN", "program": "dft", "known_error": "On compounds other than oxides and halides in our tests, it missed measured formation enthalpies by 0.06 eV per atom and volumes by 1.6% on average. Its competing phases and elements may have used any of our builds. Put on one zero, their energies agreed within 0.13 meV per atom in nine of ten, but about one magnetic run in fifty ended in another state."}, "notes": ["A learned potential took the relaxation's first steps, and DFT finished it. No distortion of lower symmetry was looked for, except any that an order of spins or orbitals brings, so the crystal may be unstable against one.", "The hull is built from a list of measured and predicted phases of these elements, in the same method. Most of those were relaxed by a learned potential and then loosely by DFT, which in a few left the potential's cell as it was.", "In our tests the cohesive energies of 22 transition metals missed by 0.4 eV per atom on average, and a compound carries its elements' errors in proportion.", "The states at the Fermi level are averaged over about 0.1 eV.", "The formation energy leaves out zero-point energy, which matters with so much hydrogen.", "The formation energy is relative to ω-Ti (lower in r²SCAN than its usual form) and H₂ molecules."], "caution": "Some of these results are doubtful; see the notes after them.", "values": {"formation_energy_eV_per_atom": -0.541, "energy_above_hull_meV_per_atom": 0, "cohesive_energy_eV_per_atom": 3.66, "band_gap_eV": 0.0, "states_at_fermi_level_per_eV_per_atom": 0.5, "unenhanced_sommerfeld_coefficient_mJ_per_K2_per_mol_of_atoms": 1.18, "density_g_per_cm3": 3.88, "volume_Å3_per_atom": 7.13, "magnetic_order": "ferromagnetic", "kind_of_order_is_decided_in_this_method": false, "net_moment_μB_per_formula_unit": 0.22, "dimensions_of_bonding": 3, "is_polar": false, "nearest_neighbours_Å": {"Ti–H": 1.91}, "neighbours": {"Ti": "8 H at 1.91 Å and 12 Ti at 3.12 Å [TiH₈ cube]", "H": "4 Ti at 1.91 Å"}, "lowest_mixture_of_other_formulas": [{"formula": "Ti4H7", "space_group": "P-43m", "share_of_atoms": 0.611, "formation_energy_eV_per_atom": -0.521, "structure_is_from": "the Materials Project"}, {"formula": "Ti2H5", "space_group": "R-3m", "share_of_atoms": 0.389, "formation_energy_eV_per_atom": -0.418, "structure_is_from": "OQMD"}], "energy_above_that_mixture_meV_per_atom": -60}, "measured": ["Measured at an unlisted temperature, in space group I4/mmm: a = 3.193 Å and c = 4.267 Å (Yakel, Acta Crystallographica 11, 46, 1958; COD 2310984). That crystal had deuterium in place of hydrogen. The relaxed volume is 1.8% smaller. The relaxed crystal is more symmetric than the measured one: its cell's shape differs by strains of up to 3.8%.", "The measured enthalpy of formation is −0.483 eV per atom, taken here to be of the form with space group Fm-3m (quoted by Er et al., Physical Review B, 2009).", "The measured bulk modulus is 142 ± 7 GPa, from a fit up to 90 GPa, partly nonhydrostatic, by x-ray diffraction under pressure, for the crystal whose published structure has space group I4/mmm (from a paper on the web site osti.gov).", "The measured heat capacity is 10.04 J/(K·mol of atoms), for the crystal whose published structure has space group I4/mmm (quoted by Wang et al., Polymers, 2021).", "A measured enthalpy of formation is usually for about 298 K, and from the elements in their standard states. It includes zero-point motion and the heat that the compound and its elements take up from 0 K, which a calculated formation energy leaves out.", "Measured on TiH2 (phase not stated): Sommerfeld coefficient 1.5 mJ/(K²·mol of atoms).", "Measured: band gap 0 eV (metallic, no gap).", "Measured on TiH2 (phase not stated): cohesive energy 3.59 eV per atom.", "Measured: density 3.75 g/cm³ (fcc).", "Measured: density 3.752 g/cm³ (fcc).", "Measured: formation enthalpy -130.3 kJ/mol (reaction calorimetry with H2 gas at 323 K).", "Measured: formation enthalpy -144.4 kJ/mol (powder, experimental value quoted from a compilation).", "Measured: formation enthalpy -144.4 kJ/mol, or -0.4987 eV/atom (powder, experimental value quoted from a compilation).", "Measured: volume 7.25 Å³/atom (diffraction).", "Measured: volume 7.42 Å³/atom (diffraction)."], "structure": {"cell": {"a": 4.405}, "sites": [["Ti", "4a", 0, 0, 0], ["H", "8c", 0.25, 0.25, 0.25]], "relaxed_in": "r²SCAN", "before_relaxation": {"source": "a calculated one from the Materials Project", "space_group": "Fm-3m", "cell": {"a": 4.409}, "sites": [["Ti", "4a", 0, 0, 0], ["H", "8c", 0.25, 0.25, 0.25]]}}, "notes_on_the_results": {"notes": ["In a separate calculation of its elastic constants at 0 K, a strain lowered the structure's energy, so it came out mechanically unstable. These values are for it undistorted.", "Through its 8 H, Ti shares edges with 12 Ti.", "Another structure of this formula, a measured one (COD 2310984) in space group I4/mmm, lies 3 meV per atom below the crystal, which counts as a tie, and has nearly the same volume.", "The relaxed crystal is itself among the listed phases, one from the Materials Project, and the Materials Project or the COD lists a sample in its space group.", "The magnetic order is undecided, since the lowest states are too close to rank with confidence. DFT often gives a metal weak moments that the real one lacks, so this one's may not be real."]}, "run_times": {"relaxation_and_ground_state": ["The learned potential PET-MAD, first guess at the structure, which DFT may not use (3 atoms): 11 s on 4 vCPUs (AMD EPYC).", "r²SCAN single point, 7 runs: from 2 s (3 atoms, 432 k-points, spin-polarised) to 8 s (6 atoms, 1,372 k-points, spin-polarised, light settings) on 4 vCPUs (AMD EPYC), summing to 38 s.", "r²SCAN relaxation, 3 runs (3 atoms): from 4 s (12×12×12 k-mesh, spin-polarised, 5 steps) to 7 s (21×21×21 k-mesh, spin-polarised, 4 steps) on 4 vCPUs (AMD EPYC), summing to 15 s.", "r²SCAN single point with band energies (3 atoms, 21×21×21 k-mesh, bands at 298 k-points, spin-polarised): 6 s on 4 vCPUs (AMD EPYC).", "Together these used 4.7 vCPU-minutes."]}}